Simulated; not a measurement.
{"formula": "Ba6EuCl2F12", "space_group": "P-6", "property": "electric field gradients and quadrupole couplings", "method": {"name": "r²SCAN", "program": "dft", "known_error": "In our tests on 74 crystals, none a known magnet or with a U, 83 quadrupole couplings lay typically 10% from the measured ones, but small ones can be far off, and in four salts with nearly degenerate d orbitals Fe's Mössbauer splittings were mostly 1.6 to 3 times too large."}, "notes": ["The gradients are for atoms at rest. Vzz is the tensor's principal value of largest size. A coupling is the size of eQVzz/h, for the isotope's tabulated quadrupole moment Q (Stone, IAEA, INDC(NDS)-0833, 2021). A site's number counts its element's sites in the structure's order.", "Spin–orbit coupling is left out, which can move the gradients at and beside Eu. In our tests it moved some heavy elements' by next to nothing, and Bi's in Bi₂Se₃ by over half.", "We haven't compared a gradient at Eu with measurement, so the known error doesn't cover it.", "The gradients are those of the magnetic state, whose order, uneven filling of the orbitals or slight distortion can give a site a gradient or an asymmetry that the structure's symmetry forbids. Where it makes a site's atoms differ, the largest is given. An NQR line leaves out the hyperfine field of that order, which would split it.", "The remaining notes are on the crystal's structure and ground state.", "r²SCAN can make the volume of a compound of divalent Eu 5% too small.", "r²SCAN puts europium's filled 4f states too high, so the real gap may be much wider than r²SCAN's.", "r²SCAN can choose the wrong magnetic order, or give one to a crystal that really has none."], "caution": "The crystal's structure or ground state is in some doubt; see the notes after the results.", "values": {"sites": {"Ba1": {"Vzz_1e21_V_per_m2": -6.42, "asymmetry": 0.41, "isotope": "137Ba", "quadrupole_coupling_size_MHz": 36.6, "highest_NQR_line_MHz": 18.8}, "Ba2": {"Vzz_1e21_V_per_m2": 6.48, "asymmetry": 0.43, "isotope": "137Ba", "quadrupole_coupling_size_MHz": 37.0, "highest_NQR_line_MHz": 19.0}, "Eu": {"Vzz_1e21_V_per_m2": 10.9, "asymmetry": 0.0, "isotope": "151Eu", "quadrupole_coupling_size_MHz": 237, "highest_NQR_line_MHz": 71.1}, "Cl1": {"Vzz_1e21_V_per_m2": 0.65, "asymmetry": 0.0, "Vzz_axis": "along c", "isotope": "35Cl", "quadrupole_coupling_size_MHz": 1.29, "highest_NQR_line_MHz": 0.643}, "Cl2": {"Vzz_1e21_V_per_m2": 0.47, "asymmetry": 0.0, "Vzz_axis": "along c", "isotope": "35Cl", "quadrupole_coupling_size_MHz": 0.927, "highest_NQR_line_MHz": 0.464}, "F1": {"Vzz_1e21_V_per_m2": 1.31, "asymmetry": 0.47}, "F2": {"Vzz_1e21_V_per_m2": 0.34, "asymmetry": 0.14}, "F3": {"Vzz_1e21_V_per_m2": 0.62, "asymmetry": 0.12}, "F4": {"Vzz_1e21_V_per_m2": -2.22, "asymmetry": 0.02}}}, "structure": {"cell": {"a": 10.535, "c": 4.147}, "sites": [["Ba", "3j", 0.4047, 0.1091, 0], ["Ba", "3k", 0.1113, 0.714, 0.5], ["Eu", "1a", 0, 0, 0], ["Cl", "1c", "1/3", "2/3", 0], ["Cl", "1f", "2/3", "1/3", 0.5], ["F", "3j", 0.1183, 0.2625, 0], ["F", "3j", 0.4321, 0.3706, 0], ["F", "3k", 0.0505, 0.4349, 0.5], ["F", "3k", 0.2062, 0.1106, 0.5]], "relaxed_in": "r²SCAN", "starting_structure": "a calculated one from the Materials Project"}, "ground_state": {"method": "r²SCAN", "program": "dft", "energy_above_hull_meV_per_atom": 9, "magnetic_order": "ferromagnetic", "kind_of_order_is_decided_in_this_method": false}, "notes_on_the_results": {"notes": ["By Löwdin's projections, Cl1's p orbital along the axis of Vzz holds 1.82 electrons, and the two across it 1.83 each on average; Cl2's p orbital along the axis of Vzz holds 1.82 electrons, and the two across it 1.83 each on average. These counts move charge from anions to cations, so they compare only between sites with like neighbours, and to about 0.03 electron. In our tests an imbalance of under 0.2 electron followed the gradient poorly.", "The remaining notes are on the crystal's structure and ground state.", "The magnetic order is undecided, since the lowest states are too close to rank with confidence."]}, "run_times": {"this_property": ["r²SCAN single point with electric field gradients (21 atoms, 144 k-points, spin-polarised): 44 s on 16 vCPUs (AMD EPYC).", "r²SCAN single point (21 atoms, 144 k-points, spin-polarised): 47 s on 16 vCPUs (AMD EPYC).", "Together these used 24 vCPU-minutes."]}}